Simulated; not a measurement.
{"series": "Metals through monolayer 1H-WS₂ with a vacancy of one W and three of its S neighbours (cut from the upper face)", "what_changes": "the metal", "about": "These values are gathered from the members' own records, and the series may have further members that aren't given here. A pair of members is compared in the methods that have both. The methods disagree on it if two put it in opposite orders, each by more than any stated margin, and it's otherwise too close to tell if one is within that margin. Signs are counted likewise. A percentage is null where the mean size is within the margin. Agreement between methods doesn't show that they're right.", "quantities": [{"quantity": "the barrier for one neutral atom to pass through, from where it lands on the upper face (0 where it falls into the opening; a low one can hide a deep trap, as it leaves out the energy to get away), in eV", "methods_and_checks": ["Plane-wave PAW DFT in our DFT code, on a neutral, free-standing sheet. r²SCAN+rVV10 (in TaS₂ and NbS₂, rev-vdW-DF2) relaxed the minima and paths, which the learned potential PET-MAD-S 1.6 proposed, and the other functionals are single points at its structures. The barriers are unchecked, as we found no measured one for a metal's passage through a known opening. Against related measurements, mostly on supported sheets or bulk crystals, r²SCAN+rVV10 missed two of our marks. Taking a top under the free atom's energy plus 0.3 eV as passable, it gave 4 of 5 reported outcomes (3 of them inferred with DFT's help), but not the only one that was blocked, Au at bilayer silica. For K on graphene it gave a binding 46% (0.46 eV) stronger, and a height just over 7% lower, than those on graphite, against marks of 25% and 7%. It met our marks on 6 bond lengths in graphene's holes (1.2% off on average; 4 are EXAFS fits of N-doped carbon powders) and on adatoms' sites and magnetism (5 of 6 right, but not Co's site). The search can miss a lower path or minimum. A second one, with other random starts and twice the effort, moved 5 of 58 random cases' barriers by over 0.1 eV: one down by 0.4 eV (53%), and four up by 8 to 14%. Another learned potential led DFT to a barrier over 0.1 eV lower in 2 of 27 (by 4 to 5%), and to such a deeper minimum in 1 of 28 (by 7% of its binding). Cells about twice as large moved 10 barriers by 0.05 eV on average (1.5% of their mean, but 45% of the smallest), and their binding energies by up to 7%, though the cases that depend most on the k-mesh weren't among them. In 4 cases VASP, on the same structures, differed by up to 0.02 eV in the barrier (at most 8%) and up to 0.13 eV in the binding energy (29% of that one)."], "members": [{"member": "Li", "note": "In r²SCAN+rVV10 the opening holds the atom 1.3 eV more tightly than the perfect sheet does, so getting away costs more than passing.", "r²SCAN+rVV10": 0.29, "HSE06+rVV10": 0.3, "rev-vdW-DF2": 0.25, "RPBE": 0.2}, {"member": "Na", "r²SCAN+rVV10": 1.7, "HSE06+rVV10": 1.66, "rev-vdW-DF2": 1.69, "RPBE": 1.7}, {"member": "Al", "note": "From below the atom can stop at a height of -2.1 Å, but a way that never rises more than 0.1 eV above that leads on to a minimum that is 1.35 eV lower, in r²SCAN+rVV10 on the coarser k-mesh. So that minimum is taken as the landing. A negative barrier means that those single points put the top's structure under the landing's, so that they show no barrier at that structure. In r²SCAN+rVV10 the opening holds the atom 3.4 eV more tightly than the perfect sheet does, so getting away costs more than passing.", "r²SCAN+rVV10": 0.21, "HSE06+rVV10": 0.26, "rev-vdW-DF2": 0.2, "RPBE": 0.16}, {"member": "K", "r²SCAN+rVV10": 3.45, "HSE06+rVV10": 3.34, "rev-vdW-DF2": 3.3, "RPBE": 3.48}, {"member": "Ca", "note": "In r²SCAN+rVV10 the opening holds the atom 3.0 eV more tightly than the perfect sheet does, so getting away costs more than passing.", "r²SCAN+rVV10": 1.2, "HSE06+rVV10": 1.17, "rev-vdW-DF2": 1.18, "RPBE": 1.18}, {"member": "Sc", "note": "In r²SCAN+rVV10 the opening holds the atom 4.6 eV more tightly than the perfect sheet does, so getting away costs more than passing.", "r²SCAN+rVV10": 0.35, "HSE06+rVV10": 0.26, "rev-vdW-DF2": 0.42, "RPBE": 0.36}, {"member": "Ti", "note": "A negative barrier means that those single points put the top's structure under the landing's, so that they show no barrier at that structure. In r²SCAN+rVV10 the opening holds the atom 5.2 eV more tightly than the perfect sheet does, so getting away costs more than passing.", "r²SCAN+rVV10": 0.03, "HSE06+rVV10": 0.07, "rev-vdW-DF2": 0.0, "RPBE": -0.03}, {"member": "V", "note": "From above the atom relaxes as far as it does from below, so no barrier was found on the way in. What holds it back is the depth of its minimum. From below, another drop stopped further out, at a height of -2.5 Å and 3.5 eV higher in r²SCAN+rVV10, and the hop in from there wasn't climbed. In r²SCAN+rVV10 the opening holds the atom 4.5 eV more tightly than the perfect sheet does, so getting away costs more than passing.", "r²SCAN+rVV10": 0.0}, {"member": "Cr", "note": "In r²SCAN+rVV10 the opening holds the atom 3.6 eV more tightly than the perfect sheet does, so getting away costs more than passing.", "r²SCAN+rVV10": 0.18, "HSE06+rVV10": 0.13, "rev-vdW-DF2": 0.24, "RPBE": 0.23}, {"member": "Mn", "note": "From above the atom relaxes as far as it does from below, so no barrier was found on the way in. What holds it back is the depth of its minimum. From below, another drop stopped further out, at a height of -3.0 Å and 2.6 eV higher in r²SCAN+rVV10, and the hop in from there wasn't climbed. In r²SCAN+rVV10 the opening holds the atom 3.9 eV more tightly than the perfect sheet does, so getting away costs more than passing.", "r²SCAN+rVV10": 0.0}, {"member": "Fe", "note": "From above the atom relaxes as far as it does from below, so no barrier was found on the way in. What holds it back is the depth of its minimum. From below, another drop stopped further out, at a height of -2.4 Å and 3.0 eV higher in r²SCAN+rVV10, and the hop in from there wasn't climbed. In r²SCAN+rVV10 the opening holds the atom 3.8 eV more tightly than the perfect sheet does, so getting away costs more than passing.", "r²SCAN+rVV10": 0.0}, {"member": "Co", "note": "A negative barrier means that those single points put the top's structure under the landing's, so that they show no barrier at that structure. In r²SCAN+rVV10 the opening holds the atom 3.1 eV more tightly than the perfect sheet does, so getting away costs more than passing.", "r²SCAN+rVV10": 0.02, "HSE06+rVV10": 0.03, "rev-vdW-DF2": -0.02, "RPBE": -0.02}, {"member": "Ni", "note": "In r²SCAN+rVV10 the cell's moment is 0 μB at the upper landing and 2 at the top, so the barrier assumes that the spin changes freely on the way. In r²SCAN+rVV10 the opening holds the atom 2.3 eV more tightly than the perfect sheet does, so getting away costs more than passing.", "r²SCAN+rVV10": 0.05, "HSE06+rVV10": 0.04, "rev-vdW-DF2": 0.1, "RPBE": 0.02}, {"member": "Cu", "note": "In r²SCAN+rVV10 the opening holds the atom 2.6 eV more tightly than the perfect sheet does, so getting away costs more than passing.", "r²SCAN+rVV10": 0.07, "HSE06+rVV10": 0.1, "rev-vdW-DF2": 0.03, "RPBE": 0.01}, {"member": "Zn", "note": "In r²SCAN+rVV10 the opening holds the atom 1.6 eV more tightly than the perfect sheet does, so getting away costs more than passing.", "r²SCAN+rVV10": 0.17, "HSE06+rVV10": 0.15, "rev-vdW-DF2": 0.18, "RPBE": 0.15}, {"member": "Ga", "note": "A trap lies on the path, out of which the atom has to climb about 0.8 eV in r²SCAN+rVV10, more than the barrier from above. On the way from below the atom meets a trap, out of which it has to climb about 0.8 eV in r²SCAN+rVV10, more than the barrier from that side. In r²SCAN+rVV10 the opening holds the atom 2.1 eV more tightly than the perfect sheet does, so getting away costs more than passing.", "r²SCAN+rVV10": 0.37, "HSE06+rVV10": 0.3, "rev-vdW-DF2": 0.51, "RPBE": 0.64}, {"member": "Sr", "note": "In r²SCAN+rVV10 the opening holds the atom 3.0 eV more tightly than the perfect sheet does, so getting away costs more than passing.", "r²SCAN+rVV10": 2.01, "HSE06+rVV10": 1.82, "rev-vdW-DF2": 1.91, "RPBE": 2.01}, {"member": "Y", "note": "In r²SCAN+rVV10 the opening holds the atom 4.9 eV more tightly than the perfect sheet does, so getting away costs more than passing.", "r²SCAN+rVV10": 0.73, "HSE06+rVV10": 0.66, "rev-vdW-DF2": 0.73, "RPBE": 0.66}, {"member": "Zr", "note": "From above the atom relaxes as far as it does from below, so no barrier was found on the way in. What holds it back is the depth of its minimum. From below, another drop stopped further out, at a height of -1.6 Å and 1.5 eV higher in r²SCAN+rVV10, and the hop in from there wasn't climbed. In r²SCAN+rVV10 the opening holds the atom 6.1 eV more tightly than the perfect sheet does, so getting away costs more than passing.", "r²SCAN+rVV10": 0.0}, {"member": "Nb", "note": "A negative barrier means that those single points put the top's structure under the landing's, so that they show no barrier at that structure. In r²SCAN+rVV10 the opening holds the atom 6.7 eV more tightly than the perfect sheet does, so getting away costs more than passing.", "r²SCAN+rVV10": 0.05, "HSE06+rVV10": 0.08, "rev-vdW-DF2": 0.02, "RPBE": -0.01}, {"member": "Mo", "note": "In r²SCAN+rVV10 the cell's moment is 0 μB at the upper landing and 2 at the top, so the barrier assumes that the spin changes freely on the way. In r²SCAN+rVV10 the opening holds the atom 6.5 eV more tightly than the perfect sheet does, so getting away costs more than passing. The top is a crossing of two electronic states, and not a smooth saddle. Other functionals would put that crossing elsewhere, so their single points there are probably too low.", "r²SCAN+rVV10": 0.15, "HSE06+rVV10": 0.21, "rev-vdW-DF2": 0.13, "RPBE": 0.06}, {"member": "Ru", "note": "From above the atom relaxes as far as it does from below, so no barrier was found on the way in. What holds it back is the depth of its minimum. From below, another drop stopped further out, at a height of -2.3 Å and 4.6 eV higher in r²SCAN+rVV10, and the hop in from there wasn't climbed. In r²SCAN+rVV10 the opening holds the atom 4.9 eV more tightly than the perfect sheet does, so getting away costs more than passing.", "r²SCAN+rVV10": 0.0}, {"member": "Rh", "note": "The lowest drop from below turned the rebuilt opening over, by moving one of its atoms across the sheet. The guest can pass without that, so the lower landing is taken instead as another drop's minimum, which is 0.03 eV higher in r²SCAN+rVV10 on the coarser k-mesh. In r²SCAN+rVV10 the opening holds the atom 4.0 eV more tightly than the perfect sheet does, so getting away costs more than passing.", "r²SCAN+rVV10": 0.07, "HSE06+rVV10": 0.11, "rev-vdW-DF2": 0.02, "RPBE": 0.0}, {"member": "Ag", "note": "In r²SCAN+rVV10 the opening holds the atom 1.9 eV more tightly than the perfect sheet does, so getting away costs more than passing.", "r²SCAN+rVV10": 0.43, "HSE06+rVV10": 0.49, "rev-vdW-DF2": 0.44, "RPBE": 0.5}, {"member": "Cd", "note": "In r²SCAN+rVV10 the opening holds the atom 0.9 eV more tightly than the perfect sheet does, so getting away costs more than passing.", "r²SCAN+rVV10": 0.49, "HSE06+rVV10": 0.47, "rev-vdW-DF2": 0.56, "RPBE": 0.59}, {"member": "Sn", "note": "In r²SCAN+rVV10 the opening holds the atom 2.2 eV more tightly than the perfect sheet does, so getting away costs more than passing.", "r²SCAN+rVV10": 0.65, "HSE06+rVV10": 0.52, "rev-vdW-DF2": 0.81, "RPBE": 0.84}, {"member": "Sb", "note": "In r²SCAN+rVV10 the opening holds the atom 2.3 eV more tightly than the perfect sheet does, so getting away costs more than passing.", "r²SCAN+rVV10": 1.43, "HSE06+rVV10": 1.45, "rev-vdW-DF2": 1.4, "RPBE": 1.28}, {"member": "Cs", "r²SCAN+rVV10": 5.41, "HSE06+rVV10": 5.12, "rev-vdW-DF2": 5.14, "RPBE": 5.47}, {"member": "Hf", "note": "From above the atom relaxes as far as it does from below, so no barrier was found on the way in. What holds it back is the depth of its minimum. From below, another drop stopped further out, at a height of -2.5 Å and 4.2 eV higher in r²SCAN+rVV10, and the hop in from there wasn't climbed. In r²SCAN+rVV10 the opening holds the atom 6.7 eV more tightly than the perfect sheet does, so getting away costs more than passing.", "r²SCAN+rVV10": 0.0}, {"member": "Ta", "note": "A negative barrier means that those single points put the top's structure under the landing's, so that they show no barrier at that structure. In r²SCAN+rVV10 the opening holds the atom 7.8 eV more tightly than the perfect sheet does, so getting away costs more than passing.", "r²SCAN+rVV10": 0.03, "HSE06+rVV10": 0.05, "rev-vdW-DF2": 0.0, "RPBE": -0.02}, {"member": "W", "note": "A negative barrier means that those single points put the top's structure under the landing's, so that they show no barrier at that structure. In r²SCAN+rVV10 the cell's moment is 2 μB at the upper landing and 0 at the top, so the barrier assumes that the spin changes freely on the way. In r²SCAN+rVV10 the opening holds the atom 7.9 eV more tightly than the perfect sheet does, so getting away costs more than passing. The top is a crossing of two electronic states, and not a smooth saddle. Other functionals would put that crossing elsewhere, so their single points there are probably too low.", "r²SCAN+rVV10": 0.01, "HSE06+rVV10": 0.01, "rev-vdW-DF2": -0.11, "RPBE": -0.08}, {"member": "Re", "note": "From above the atom relaxes as far as it does from below, so no barrier was found on the way in. What holds it back is the depth of its minimum. In r²SCAN+rVV10 the opening holds the atom 7.4 eV more tightly than the perfect sheet does, so getting away costs more than passing.", "r²SCAN+rVV10": 0.0}, {"member": "Ir", "note": "From above the atom relaxes as far as it does from below, so no barrier was found on the way in. What holds it back is the depth of its minimum. In r²SCAN+rVV10 the opening holds the atom 5.5 eV more tightly than the perfect sheet does, so getting away costs more than passing.", "r²SCAN+rVV10": 0.0}, {"member": "Au", "note": "On the way from below the atom meets a trap, out of which it has to climb about 0.5 eV in r²SCAN+rVV10, more than the barrier from that side. In r²SCAN+rVV10 the opening holds the atom 2.4 eV more tightly than the perfect sheet does, so getting away costs more than passing.", "r²SCAN+rVV10": 0.39, "HSE06+rVV10": 0.39, "rev-vdW-DF2": 0.41, "RPBE": 0.42}, {"member": "Pb", "note": "In r²SCAN+rVV10 the opening holds the atom 2.3 eV more tightly than the perfect sheet does, so getting away costs more than passing.", "r²SCAN+rVV10": 1.71, "HSE06+rVV10": 1.56, "rev-vdW-DF2": 1.65, "RPBE": 1.74}, {"member": "Bi", "r²SCAN+rVV10": 1.88, "HSE06+rVV10": 1.92, "rev-vdW-DF2": 1.73, "RPBE": 1.66}], "agreement": {"margin": 0.1, "all methods": {"on_each_member's_sign": {"agree": 19, "disagree": 0, "too_close_to_tell": 9}, "on_each_pair's_order": {"agree": 293, "too_close_to_tell": 83}}, "HSE06+rVV10 against r²SCAN+rVV10": {"on_each_member's_sign": {"agree": 20, "disagree": 0, "too_close_to_tell": 8}, "on_each_pair's_order": {"agree": 306, "disagree": 0, "too_close_to_tell": 72}, "mean_difference": -0.0307, "mean_absolute_difference_as_percent_of_the_mean_size": 7.1, "mean_absolute_difference_in_changes_between_members_as_percent_of_their_mean_size": 7.9}, "rev-vdW-DF2 against r²SCAN+rVV10": {"on_each_member's_sign": {"agree": 20, "disagree": 0, "too_close_to_tell": 8}, "on_each_pair's_order": {"agree": 317, "disagree": 0, "too_close_to_tell": 61}, "mean_difference": -0.0218, "mean_absolute_difference_as_percent_of_the_mean_size": 7.6, "mean_absolute_difference_in_changes_between_members_as_percent_of_their_mean_size": 8.4}, "RPBE against r²SCAN+rVV10": {"on_each_member's_sign": {"agree": 19, "disagree": 0, "too_close_to_tell": 9}, "on_each_pair's_order": {"agree": 313, "disagree": 0, "too_close_to_tell": 65}, "mean_difference": -0.0118, "mean_absolute_difference_as_percent_of_the_mean_size": 8.5, "mean_absolute_difference_in_changes_between_members_as_percent_of_their_mean_size": 9.3}}}, {"quantity": "the atom's binding energy in the deepest minimum that was found at the opening with the sheet's atoms in their places, from the free atom (positive where it binds), in eV", "methods_and_checks": ["Plane-wave PAW DFT in our DFT code, on a neutral, free-standing sheet. r²SCAN+rVV10 (in TaS₂ and NbS₂, rev-vdW-DF2) relaxed the minima and paths, which the learned potential PET-MAD-S 1.6 proposed, and the other functionals are single points at its structures. The barriers are unchecked, as we found no measured one for a metal's passage through a known opening. Against related measurements, mostly on supported sheets or bulk crystals, r²SCAN+rVV10 missed two of our marks. Taking a top under the free atom's energy plus 0.3 eV as passable, it gave 4 of 5 reported outcomes (3 of them inferred with DFT's help), but not the only one that was blocked, Au at bilayer silica. For K on graphene it gave a binding 46% (0.46 eV) stronger, and a height just over 7% lower, than those on graphite, against marks of 25% and 7%. It met our marks on 6 bond lengths in graphene's holes (1.2% off on average; 4 are EXAFS fits of N-doped carbon powders) and on adatoms' sites and magnetism (5 of 6 right, but not Co's site). The search can miss a lower path or minimum. A second one, with other random starts and twice the effort, moved 5 of 58 random cases' barriers by over 0.1 eV: one down by 0.4 eV (53%), and four up by 8 to 14%. Another learned potential led DFT to a barrier over 0.1 eV lower in 2 of 27 (by 4 to 5%), and to such a deeper minimum in 1 of 28 (by 7% of its binding). Cells about twice as large moved 10 barriers by 0.05 eV on average (1.5% of their mean, but 45% of the smallest), and their binding energies by up to 7%, though the cases that depend most on the k-mesh weren't among them. In 4 cases VASP, on the same structures, differed by up to 0.02 eV in the barrier (at most 8%) and up to 0.13 eV in the binding energy (29% of that one)."], "members": [{"member": "Li", "r²SCAN+rVV10": 2.74, "HSE06+rVV10": 2.75, "rev-vdW-DF2": 2.63, "RPBE": 2.41}, {"member": "Na", "r²SCAN+rVV10": 2.44, "HSE06+rVV10": 2.38, "rev-vdW-DF2": 2.19, "RPBE": 1.97}, {"member": "Al", "r²SCAN+rVV10": 4.51, "HSE06+rVV10": 4.62, "rev-vdW-DF2": 4.12, "RPBE": 3.77}, {"member": "K", "r²SCAN+rVV10": 2.89, "HSE06+rVV10": 2.81, "rev-vdW-DF2": 2.61, "RPBE": 2.26}, {"member": "Ca", "r²SCAN+rVV10": 4.22, "HSE06+rVV10": 4.05, "rev-vdW-DF2": 3.84, "RPBE": 3.25}, {"member": "Sc", "r²SCAN+rVV10": 6.49, "HSE06+rVV10": 6.33, "rev-vdW-DF2": 6.35, "RPBE": 5.7}, {"member": "Ti", "r²SCAN+rVV10": 7.04, "HSE06+rVV10": 6.95, "rev-vdW-DF2": 7.36, "RPBE": 6.74}, {"member": "V", "r²SCAN+rVV10": 6.49, "HSE06+rVV10": 5.92, "rev-vdW-DF2": 7.07, "RPBE": 6.4}, {"member": "Cr", "r²SCAN+rVV10": 4.61, "HSE06+rVV10": 4.12, "rev-vdW-DF2": 5.09, "RPBE": 4.46}, {"member": "Mn", "r²SCAN+rVV10": 4.53, "HSE06+rVV10": 3.8, "rev-vdW-DF2": 4.88, "RPBE": 4.35}, {"member": "Fe", "r²SCAN+rVV10": 5.41, "HSE06+rVV10": 4.53, "rev-vdW-DF2": 5.65, "RPBE": 5.0}, {"member": "Co", "r²SCAN+rVV10": 5.26, "HSE06+rVV10": 4.33, "rev-vdW-DF2": 5.56, "RPBE": 4.83}, {"member": "Ni", "r²SCAN+rVV10": 5.32, "HSE06+rVV10": 4.45, "rev-vdW-DF2": 5.36, "RPBE": 4.65}, {"member": "Cu", "r²SCAN+rVV10": 4.1, "HSE06+rVV10": 3.58, "rev-vdW-DF2": 3.55, "RPBE": 2.98}, {"member": "Zn", "r²SCAN+rVV10": 1.72, "HSE06+rVV10": 1.66, "rev-vdW-DF2": 1.17, "RPBE": 0.69}, {"member": "Ga", "r²SCAN+rVV10": 3.07, "HSE06+rVV10": 3.21, "rev-vdW-DF2": 2.68, "RPBE": 2.14}, {"member": "Sr", "r²SCAN+rVV10": 4.28, "HSE06+rVV10": 4.12, "rev-vdW-DF2": 3.71, "RPBE": 3.16}, {"member": "Y", "r²SCAN+rVV10": 6.84, "HSE06+rVV10": 7.02, "rev-vdW-DF2": 6.71, "RPBE": 5.94}, {"member": "Zr", "r²SCAN+rVV10": 8.34, "HSE06+rVV10": 8.85, "rev-vdW-DF2": 8.61, "RPBE": 7.79}, {"member": "Nb", "r²SCAN+rVV10": 8.79, "HSE06+rVV10": 9.05, "rev-vdW-DF2": 9.28, "RPBE": 8.33}, {"member": "Mo", "note": "The top is a crossing of two electronic states, and not a smooth saddle. Other functionals would put that crossing elsewhere, so their single points there are probably too low.", "r²SCAN+rVV10": 7.32, "HSE06+rVV10": 7.42, "rev-vdW-DF2": 8.17, "RPBE": 7.1}, {"member": "Ru", "r²SCAN+rVV10": 7.46, "HSE06+rVV10": 7.08, "rev-vdW-DF2": 7.92, "RPBE": 6.89}, {"member": "Rh", "r²SCAN+rVV10": 6.72, "HSE06+rVV10": 6.33, "rev-vdW-DF2": 7.07, "RPBE": 6.04}, {"member": "Ag", "r²SCAN+rVV10": 2.58, "HSE06+rVV10": 2.48, "rev-vdW-DF2": 2.26, "RPBE": 1.49}, {"member": "Cd", "r²SCAN+rVV10": 1.07, "HSE06+rVV10": 1.1, "rev-vdW-DF2": 0.63, "RPBE": -0.02}, {"member": "Sn", "r²SCAN+rVV10": 3.23, "HSE06+rVV10": 3.39, "rev-vdW-DF2": 3.25, "RPBE": 2.48}, {"member": "Sb", "r²SCAN+rVV10": 2.52, "HSE06+rVV10": 2.91, "rev-vdW-DF2": 2.7, "RPBE": 1.71}, {"member": "Cs", "r²SCAN+rVV10": 3.16, "HSE06+rVV10": 3.12, "rev-vdW-DF2": 2.87, "RPBE": 2.38}, {"member": "Hf", "r²SCAN+rVV10": 8.84, "HSE06+rVV10": 9.06, "rev-vdW-DF2": 8.5, "RPBE": 7.79}, {"member": "Ta", "r²SCAN+rVV10": 10.14, "HSE06+rVV10": 10.34, "rev-vdW-DF2": 10.04, "RPBE": 9.27}, {"member": "W", "note": "The top is a crossing of two electronic states, and not a smooth saddle. Other functionals would put that crossing elsewhere, so their single points there are probably too low.", "r²SCAN+rVV10": 9.37, "HSE06+rVV10": 9.58, "rev-vdW-DF2": 9.86, "RPBE": 8.83}, {"member": "Re", "r²SCAN+rVV10": 8.59, "HSE06+rVV10": 8.44, "rev-vdW-DF2": 8.74, "RPBE": 7.83}, {"member": "Ir", "r²SCAN+rVV10": 8.26, "HSE06+rVV10": 8.16, "rev-vdW-DF2": 8.49, "RPBE": 7.45}, {"member": "Au", "r²SCAN+rVV10": 3.4, "HSE06+rVV10": 3.32, "rev-vdW-DF2": 3.08, "RPBE": 2.14}, {"member": "Pb", "r²SCAN+rVV10": 3.21, "HSE06+rVV10": 3.38, "rev-vdW-DF2": 3.25, "RPBE": 2.44}, {"member": "Bi", "r²SCAN+rVV10": 2.25, "HSE06+rVV10": 2.71, "rev-vdW-DF2": 2.51, "RPBE": 1.47}], "agreement": {"margin": 0.1, "all methods": {"on_each_member's_sign": {"agree": 35, "disagree": 0, "too_close_to_tell": 1}, "on_each_pair's_order": {"agree": 576, "disagree": 28, "too_close_to_tell": 26}}, "HSE06+rVV10 against r²SCAN+rVV10": {"on_each_member's_sign": {"agree": 36, "disagree": 0}, "on_each_pair's_order": {"agree": 593, "disagree": 9, "too_close_to_tell": 28}, "mean_difference": -0.107, "mean_absolute_difference_as_percent_of_the_mean_size": 5.4, "mean_absolute_difference_in_changes_between_members_as_percent_of_their_mean_size": 14.3}, "rev-vdW-DF2 against r²SCAN+rVV10": {"on_each_member's_sign": {"agree": 36, "disagree": 0}, "on_each_pair's_order": {"agree": 595, "disagree": 9, "too_close_to_tell": 26}, "mean_difference": 0.0153, "mean_absolute_difference_as_percent_of_the_mean_size": 6.2, "mean_absolute_difference_in_changes_between_members_as_percent_of_their_mean_size": 15.1}, "RPBE against r²SCAN+rVV10": {"on_each_member's_sign": {"agree": 35, "disagree": 0, "too_close_to_tell": 1}, "on_each_pair's_order": {"agree": 594, "disagree": 12, "too_close_to_tell": 24}, "mean_difference": -0.697, "mean_absolute_difference_as_percent_of_the_mean_size": 13.4, "mean_absolute_difference_in_changes_between_members_as_percent_of_their_mean_size": 12.3}}}]}